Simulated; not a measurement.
{"formula": "Fr4K2BiSb", "space_group": "P-6m2", "property": "effective masses", "method": {"name": "r²SCAN+rVV10 without spin–orbit coupling or phonons, as the bare bands' conductivity masses, averaged over each edge's carriers at 300 K", "program": "The DFT code and BoltzTraP2 26.3.1", "known_error": "In our tests on two lead chalcogenides, of whose gaps spin–orbit coupling takes much, masses without it were about four times the measured ones or more."}, "notes": ["A carrier's mass is the harmonic mean over directions.", "The distance to the next band is the least at one k-point, among the states within 0.1 eV of the edge.", "The remaining notes are on the crystal's structure and ground state.", "Nearly all the compounds of Fr from which the hull is built are copies of like elements' compounds, so a missing competing phase is likelier than usual.", "Without spin–orbit coupling, the gap in r²SCAN+rVV10 of a compound of Pb, Bi or Po can be far wider than the real one, as it is in PbTe and Bi₂Te₃.", "With spin–orbit coupling a gap in r²SCAN+rVV10 is usually too narrow, so it needn't be nearer the real one than the gap without."], "caution": "Some of these results are doubtful; see the notes after them.", "structure": {"cell": {"a": 6.267, "c": 12.349}, "sites": [["Fr", "2g", 0, 0, 0.3365], ["Fr", "2h", "1/3", "2/3", 0.1672], ["K", "1e", "2/3", "1/3", 0], ["K", "1f", "2/3", "1/3", 0.5], ["Bi", "1a", 0, 0, 0], ["Sb", "1d", "1/3", "2/3", 0.5]], "relaxed_in": "r²SCAN+rVV10", "starting_structure": "a guess, made by putting other elements into another crystal's structure, with its cell estimated from like compounds, by learned potentials and a fit to DFT's volumes"}, "values": {"electron_mass_mₑ": 0.12, "electron_masses_by_direction_mₑ": {"in the ab plane": 0.14, "along c": 0.1}, "electron_density_of_states_mass_mₑ": 0.12, "effective_density_of_conduction_states_at_300_K_per_cm3": 9.9e+17, "conduction_bottom_at": "Γ", "distance_to_the_next_conduction_band_eV": 1.78, "hole_mass_mₑ": 1.9, "hole_masses_by_direction_mₑ": {"in the ab plane": 1.8, "along c": 2.4}, "hole_density_of_states_mass_mₑ": 4.0, "effective_density_of_valence_states_at_300_K_per_cm3": 2e+20, "valence_top_at": "M", "distance_to_the_next_valence_band_eV": 0.0}, "ground_state": {"method": "r²SCAN+rVV10", "program": "dft", "energy_above_hull_meV_per_atom": 8, "magnetic_order": "none"}, "notes_on_the_results": {"notes": ["Spin–orbit coupling, which is left out, takes much of HSE06's gap, so the real masses may be far from these, and even several times lighter.", "With spin–orbit coupling HSE06 leaves little or no gap, so the real crystal may be a semimetal without these band edges.", "The remaining notes are on the crystal's structure and ground state.", "Spin–orbit coupling takes the ground state's density of states at the Fermi level from 0.00 to 0.53 per eV per atom."]}, "run_times": {"this_property": ["r²SCAN+rVV10 single point with band energies, 2 runs (8 atoms, 75 k-points): 57 s (bands at 24 k-points) and 63 s (bands at 20 k-points) on 4 vCPUs (Intel Xeon).", "r²SCAN+rVV10 single point with band energies, 4 runs (8 atoms, 75 k-points): from 18 s (bands at 119 k-points) to 87 s (bands at 320 k-points) on 16 vCPUs, summing to 3.6 min.", "BoltzTraP2, band interpolation and Boltzmann transport (8 atoms, 6 bands, 187 irreducible k-points): 12 s on 4 vCPUs (AMD EPYC).", "Together these used 66 vCPU-minutes."]}}